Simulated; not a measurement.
{"formula": "BaNi(SeO3)2", "space_group": "Pnma", "property": "relaxed structure and formation energy", "method": {"name": "r²SCAN+U (U = 2.4 eV on Ni)", "program": "dft", "known_error": "On oxides and halides with a U in our tests, it missed measured formation enthalpies by 0.03 eV per atom and volumes by 1% on average. Its competing phases and elements may have used any of our builds. Put on one zero, their energies agreed within 0.13 meV per atom in nine of ten, but about one magnetic run in fifty ended in another state."}, "notes": ["A learned potential took the relaxation's first steps, and DFT finished it. No distortion of lower symmetry was looked for, except any that an order of spins or orbitals brings, so the crystal may be unstable against one.", "The hull is built from a list of measured and predicted phases of these elements, in the same method. Most of those were relaxed by a learned potential and then loosely by DFT, which in a few left the potential's cell as it was.", "The energies of the metals with a U, and of O₂, F₂ and Cl₂, each have a shift that is fitted to measured formation enthalpies.", "A label such as Se1 counts that element's sites, in the structure's order.", "The formation energy is relative to bcc Ba, Ni's fitted energy, trigonal Se and O₂'s fitted energy.", "Our list of phases has no other structure of this formula, so none was compared.", "In our tests on oxides of divalent Mn or Ni, the gap in r²SCAN with a U was mostly too narrow, by up to 1.8 eV.", "r²SCAN+U can choose the wrong magnetic order, or give one to a crystal that really has none."], "values": {"formation_energy_eV_per_atom": -1.634, "energy_above_hull_meV_per_atom": 0, "band_gap_eV": 4.12, "gap_is_direct": true, "least_direct_gap_eV": 4.12, "density_g_per_cm3": 5.05, "volume_Å3_per_atom": 14.79, "magnetic_order": "antiferromagnetic", "kind_of_order_is_decided_in_this_method": true, "net_moment_μB_per_formula_unit": 0.0, "dimensions_of_bonding": 3, "is_polar": false, "nearest_neighbours_Å": {"Se–O": 1.68, "Ni–O": 2.07, "Ba–O": 2.79}, "neighbours": {"Ba": "10 O (8 at 2.79 to 2.87 and 2 at 3.53 Å) and 4 Se (2 at 3.57, 1 at 3.59 and 1 at 3.70 Å) [2 more O at 3.76 Å]", "Ni": "6 O (2 at 2.07, 2 at 2.08 and 2 at 2.11 Å) [NiO₆ octahedron, angles 85 to 94°]", "Se1": "3 O (1 at 1.68 and 2 at 1.72 Å) [SeO₃ trigonal pyramid]", "Se2": "3 O (2 at 1.70 and 1 at 1.71 Å) and 3 Ba (2 at 3.57 and 1 at 3.70 Å)", "O1 and O3": "1 Se at 1.71 to 1.72 Å, 1 Ni at 2.08 to 2.11 Å (Se–O–Ni 115°) and 2 Ba at 2.79 to 2.87 Å", "O2": "1 Se at 1.68 Å and 1 Ni at 2.08 Å (Se–O–Ni 117°)", "O4": "1 Se at 1.70 Å, 1 Ni at 2.07 Å (Se–O–Ni 129°) and 2 Ba at 2.85 and 3.53 Å"}, "shortest_distances_of_other_pairs_Å": {"Ba–Ni": 3.81}, "lowest_mixture_of_other_formulas": [{"formula": "BaSeO3", "space_group": "P2_1/m", "share_of_atoms": 0.5, "formation_energy_eV_per_atom": -2.154, "structure_is_from": "the Materials Project"}, {"formula": "NiSeO3", "space_group": "C2/c", "share_of_atoms": 0.5, "formation_energy_eV_per_atom": -1.089, "structure_is_from": "the Materials Project"}], "energy_above_that_mixture_meV_per_atom": -12}, "structure": {"cell": {"a": 14.99, "b": 5.458, "c": 7.231}, "sites": [["Ba", "4c", 0.1183, 0.25, 0.0754], ["Ni", "4c", 0.3757, 0.25, 0.2085], ["Se", "4c", 0.016, 0.25, 0.6259], ["Se", "4c", 0.23, 0.25, 0.531], ["O", "4c", 0.3423, 0.25, 0.4873], ["O", "4c", 0.4068, 0.25, 0.9287], ["O", "8d", 0.0259, 0.0103, 0.7781], ["O", "8d", 0.2242, 0.0085, 0.6796]], "relaxed_in": "r²SCAN+U (U = 2.4 eV on Ni)", "before_relaxation": {"source": "a guess, made by putting other elements into another crystal's structure, and relaxing or resizing it with learned potentials", "space_group": "Pnma", "cell": {"a": 15.025, "b": 5.445, "c": 7.306}, "sites": [["Ba", "4c", 0.1168, 0.25, 0.0751], ["Ni", "4c", 0.3757, 0.25, 0.205], ["Se", "4c", 0.0199, 0.25, 0.6262], ["Se", "4c", 0.2299, 0.25, 0.5195], ["O", "4c", 0.3426, 0.25, 0.4779], ["O", "4c", 0.4109, 0.25, 0.9303], ["O", "8d", 0.028, 0.0108, 0.7793], ["O", "8d", 0.2245, 0.0061, 0.6666]]}}, "notes_on_the_results": {"notes": ["Through its 10 O, Ba shares faces with 2 Ni, edges with 2 Ba, 2 Ni and 4 Se, and corners with 6 Ba and 2 Se. Through its 6 O, Ni shares faces with 2 Ba, edges with 2 Ba, and corners with 6 Se. Through its 3 O, Se1 shares an edge with 1 Ba, and corners with 2 Ba and 3 Ni. Through its 3 O, Se2 shares edges with 3 Ba, and corners with 3 Ni.", "The relaxed crystal is itself among the listed phases, one built by analogy with a form of BaCoSe₂O₆.", "Occupations of the d shells' natural orbitals, out of 1 for each spin, with U = 2.4 eV on Ni: Ni, majority 1.00 × 3, 0.99 × 2 and minority 1.00 × 2, 0.99, 0.14, 0.13.", "The band gap is direct, at the zone-boundary point k = (0, 0.5, 0.5). Here k is in the reciprocal axes of the conventional cell."]}, "run_times": {"relaxation_and_ground_state": ["The learned potential PET-OMat, first guess at the structure, which DFT may not use (40 atoms): 12 s on 4 vCPUs (AMD EPYC).", "r²SCAN+U single point, 15 runs (spin-polarised): from 12 s (40 atoms, 24 k-points, light settings) to 62 s (40 atoms, 64 k-points) on 16 vCPUs (AMD EPYC), summing to 6.6 min.", "r²SCAN+U single point (40 atoms, 18 k-points, light settings): 19 s on 4 vCPUs (AMD EPYC).", "r²SCAN+U relaxation (40 atoms, 18 k-points, spin-polarised, 7 steps): 35 s on 16 vCPUs (AMD EPYC).", "r²SCAN+U single point with band energies, 2 runs (40 atoms, 64 k-points, spin-polarised): 69 s (bands at 16 k-points) and 1.8 min (bands at 48 k-points) on 16 vCPUs (AMD EPYC).", "Together these used 2.7 vCPU-hours."]}}